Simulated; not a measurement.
{"material": "amorphous As₃₁Te₆₉", "family": "selector and phase-change alloys", "design": {"base": "Te", "second": "As", "second_percent": 31, "third": null, "third_percent": 0, "fourth": null, "fourth_percent": 0}, "nominal_atomic_percent": {"As": 31.0, "Te": 69.0}, "method": "One cell of this glass, which learned potentials quenched from the melt and DFT then relaxed. One cell's values scatter about the glass's. The melts were cooled under a load, which was chosen to bring six trial glasses near their measured densities. So fast a quench leaves more disorder than a real glass has, and the composition may really crystallise or unmix. VASP then calculated the cells in r²SCAN+rVV10 at one k-point, without spin. A cell counts as relaxed if no force is over 0.15 eV/Å. A learned potential proposes how the ions follow a strain or a field, and directions in which it slides are pinned. That can leave one cell's modulus a fifth too high. The moduli are Voigt's averages, an upper bound. Neighbours are counted within 0.4 Å of the sum of their covalent radii but not across four-membered rings, and their means are over the atoms. The mean bond length averages each kind of bond's median. The formation energy is from the elements' crystals and molecules, whose runs had their own cutoff and k-meshes, with no correction. The electrons' responses are plain r²SCAN's. The spectrum is of independent electrons on a finer mesh, with the empty bands raised by HSE06's shift. Tauc's line is fitted where α is 100,000 to 400,000 per cm. The index is at 1550 nm, from that spectrum alone. The index leaves out the defects' absorption, below the Tauc gap or under 0.25 eV in r²SCAN. A nearly gapless cell's index can be a fifth from the others'.", "check_against_measurements": {"summary": "Against measurements on chalcogenide films and glasses, this method's mean error, and its root-mean-square error in a change, were: density 3% low and 4% (32 cases, and 1 with no value); Young's modulus 14% low and 20% (32 cases); index 7% high and 11% (18 cases); dielectric constant κ 4% high and 24% (8 cases, and 2 with no value); Tauc gap 22% low and 29% (27 cases). Over amorphous materials of all sorts, they were 1% high and 2% for 50 bond lengths, and 1% high and 13% for 53 coordination numbers. Between like materials the Tauc gap did no better than predicting no change. There were too few cases to judge dielectric constant κ. No formation energy or thermal conductivity was compared.", "properties": {"density": {"bar": "met", "least_change_taken_as_resolved": "10%"}, "Young's modulus": {"bar": "missed, with an error in a change of 20%, against a bar of 13% and 44% for predicting no change", "least_change_taken_as_resolved": "22%"}, "refractive index": {"bar": "missed, with an error in a change of 11%, against a bar of 3.5% and 22% for predicting no change", "least_change_taken_as_resolved": "13%"}, "mean bond length": {"bar": "missed, with an error in a change of 2.7% among films, against a bar of 2% and 22% for predicting no change", "least_change_taken_as_resolved": "4%"}, "mean coordination number": {"bar": "missed, with an error in a change of 13% (15% among films), against a bar of 10% and 69% for predicting no change", "least_change_taken_as_resolved": "17%"}}, "failed": {"Tauc gap, between like materials": "an error in a change of 29%, against a bar of 9% and 24% for predicting no change"}}, "atoms_in_the_cell": {"As": 30, "Te": 67}, "density_g_per_cm3": 5.577, "youngs_modulus_gpa": 20.674, "mean_coordination": 2.454, "mean_bond_length_angstrom": 2.715, "formation_energy_ev_per_atom": 0.122, "bulk_modulus_gpa": 16.608, "shear_modulus_gpa": 7.998, "failures": [], "structure_from_the_learned_potential": {"cubic_cell_side_angstrom": 14.601, "positions_angstrom": {"As": [[9.268, 13.156, 9.294], [2.022, 3.875, 12.568], [13.907, 8.175, 9.912], [5.269, 8.818, 4.648], [7.52, 7.889, 8.333], [11.372, 13.446, 6.184], [1.498, 3.211, 10.261], [4.301, 4.774, 12.159], [8.689, 2.14, 8.74], [10.083, 6.825, 14.284], [4.686, 1.697, 3.642], [9.437, 10.672, 9.311], [1.943, 8.228, 2.959], [7.311, 10.363, 8.063], [0.062, 5.27, 7.469], [1.031, 6.133, 12.773], [14.248, 2.45, 7.549], [12.225, 11.02, 11.348], [5.123, 9.367, 1.954], [1.548, 7.223, 10.595], [10.114, 6.975, 11.803], [11.363, 1.51, 1.621], [6.736, 6.971, 14.232], [2.787, 0.211, 0.27], [12.017, 2.74, 8.592], [3.446, 7.193, 4.685], [6.511, 7.298, 2.082], [1.987, 5.317, 9.037], [13.073, 8.802, 12.158], [8.362, 5.013, 14.452]], "Te": [[5.988, 13.518, 9.534], [12.998, 3.501, 12.871], [2.703, 2.258, 1.947], [4.016, 2.321, 9.958], [2.969, 1.767, 5.751], [4.253, 5.705, 2.563], [9.018, 13.432, 11.902], [12.208, 1.508, 10.912], [8.956, 10.483, 5.225], [11.043, 10.279, 7.291], [2.758, 12.73, 12.177], [13.583, 1.54, 0.152], [5.417, 12.857, 5.217], [12.508, 5.284, 9.193], [7.893, 8.228, 11.422], [14.577, 10.699, 9.212], [14.59, 6.658, 3.962], [4.185, 10.43, 6.432], [4.064, 13.574, 7.576], [13.252, 13.474, 2.527], [6.756, 1.847, 6.914], [10.26, 11.196, 13.166], [5.515, 3.34, 14.024], [8.576, 4.775, 8.944], [8.497, 8.781, 0.469], [4.801, 9.86, 13.858], [1.603, 4.219, 4.951], [4.403, 0.955, 12.915], [14.6, 7.84, 6.717], [0.676, 11.899, 1.503], [9.165, 4.455, 11.753], [10.931, 11.898, 3.206], [0.753, 9.515, 13.209], [6.997, 11.246, 2.694], [7.009, 7.163, 5.718], [6.042, 12.351, 14.048], [0.506, 12.928, 6.092], [1.555, 14.597, 4.03], [2.641, 10.733, 9.994], [10.816, 1.329, 5.418], [5.291, 7.487, 9.68], [9.307, 4.627, 6.02], [0.524, 5.225, 1.479], [4.849, 3.763, 7.651], [11.842, 13.701, 8.89], [12.847, 6.575, 0.587], [3.429, 6.798, 13.682], [13.754, 9.246, 0.91], [3.148, 8.105, 7.885], [7.556, 0.601, 0.671], [11.295, 6.516, 6.312], [9.882, 1.593, 14.093], [8.474, 14.198, 3.101], [11.554, 4.088, 2.252], [7.576, 1.663, 11.04], [5.868, 10.811, 10.259], [12.66, 9.711, 4.043], [0.499, 14.211, 11.709], [5.805, 4.032, 4.188], [1.858, 10.736, 3.848], [4.543, 13.299, 1.596], [10.525, 7.946, 3.909], [8.905, 4.513, 2.668], [13.051, 12.826, 13.051], [0.557, 0.042, 8.243], [13.346, 2.539, 5.113], [8.701, 13.241, 6.173]]}}, "structure_relaxed_by_dft": {"cubic_cell_side_angstrom": 14.759, "positions_angstrom": {"As": [[9.506, 13.398, 9.411], [2.024, 3.724, 12.637], [13.972, 8.189, 10.074], [5.308, 8.579, 4.667], [7.829, 8.067, 8.877], [11.557, 13.569, 6.066], [1.7, 3.16, 10.244], [4.167, 4.939, 12.519], [8.812, 2.153, 8.925], [10.065, 7.216, 14.445], [4.762, 1.552, 3.662], [9.856, 10.948, 9.543], [1.715, 8.16, 2.844], [7.619, 10.548, 8.467], [0.192, 5.293, 7.473], [0.599, 5.728, 12.816], [14.331, 2.534, 7.447], [12.478, 11.311, 11.493], [5.483, 9.784, 2.515], [1.335, 7.09, 10.884], [10.489, 6.934, 11.958], [10.929, 1.352, 2.13], [5.664, 7.952, 14.04], [2.941, 0.051, 0.24], [12.054, 2.766, 8.449], [3.41, 6.993, 4.39], [6.753, 7.874, 1.526], [2.011, 5.381, 9.143], [13.11, 8.98, 12.267], [8.156, 5.644, 14.237]], "Te": [[6.026, 13.84, 9.669], [13.137, 4.351, 12.238], [2.794, 2.082, 1.931], [4.3, 2.586, 10.093], [3.058, 1.445, 5.774], [4.373, 5.525, 2.388], [9.346, 13.724, 12.213], [12.484, 1.518, 10.74], [9.174, 10.647, 5.553], [11.426, 10.446, 7.504], [2.908, 12.746, 12.217], [13.629, 2.616, 14.45], [5.634, 12.958, 5.229], [12.633, 5.322, 9.022], [8.353, 8.33, 11.468], [0.207, 10.562, 9.267], [14.398, 7.018, 4.182], [4.567, 10.465, 6.434], [4.108, 13.4, 7.654], [13.432, 13.672, 2.345], [6.886, 1.908, 7.084], [10.637, 11.459, 13.396], [5.529, 3.314, 14.165], [8.786, 4.79, 9.153], [8.631, 9.372, 0.305], [4.205, 10.15, 13.994], [1.728, 3.881, 5.096], [4.567, 0.939, 13.075], [0.298, 7.919, 6.722], [0.567, 11.878, 1.408], [9.428, 4.422, 12.222], [11.226, 12.153, 3.56], [0.668, 9.325, 13.356], [7.426, 11.411, 3.177], [7.283, 6.876, 5.366], [6.105, 12.197, 14.41], [0.424, 12.994, 6.162], [1.576, 14.525, 4.036], [2.788, 10.607, 10.173], [11.076, 1.319, 5.42], [5.489, 7.621, 9.978], [9.367, 4.659, 6.328], [14.687, 4.407, 1.548], [4.962, 3.838, 7.651], [12.056, 13.988, 9.067], [12.744, 6.429, 0.972], [3.302, 6.753, 14.32], [13.873, 9.082, 0.959], [3.523, 8.148, 8.065], [7.45, 0.457, 0.684], [11.245, 6.699, 6.427], [9.905, 1.372, 14.407], [8.704, 0.571, 3.256], [10.892, 3.997, 2.55], [7.725, 1.558, 11.193], [6.272, 11.232, 10.652], [12.579, 9.597, 3.897], [0.75, 14.346, 11.725], [5.79, 3.945, 4.242], [1.882, 10.655, 3.671], [4.662, 13.361, 1.695], [9.892, 8.046, 4.208], [8.308, 4.43, 1.798], [13.535, 13.033, 13.172], [0.594, 0.179, 8.114], [13.721, 2.545, 4.931], [8.937, 13.481, 6.503]]}}, "run_times": ["melt and quench on a learned NEP in LAMMPS, and an anneal on PET-MAD-S 1.6, 6 runs (97 to 103 atoms): 899 to 994 s each on 4 vCPUs (AMD EPYC).", "r²SCAN+rVV10 relaxation in VASP, 6 runs (97 to 103 atoms): 755 to 2,173 s each on 16 vCPUs (AMD EPYC, Intel Xeon).", "a step, with no result, 4 runs: 63 to 133 s each on 16 vCPUs (AMD EPYC, Intel Xeon).", "r²SCAN+rVV10 elastic constants in VASP, 6 runs (97 to 103 atoms): 887 to 1,530 s each on 16 vCPUs (AMD EPYC, Intel Xeon).", "HSE06 levels in VASP, 4 runs (97 to 103 atoms): 192 to 306 s each on 16 vCPUs (AMD EPYC, Intel Xeon).", "r²SCAN optical spectrum in VASP, 4 runs (97 to 103 atoms): 435 to 1,107 s each on 16 vCPUs (AMD EPYC, Intel Xeon)."]}